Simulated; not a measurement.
{"formula": "Cs3NaRe6(CN)6S8", "space_group": "Pmna", "property": "electric field gradients and quadrupole couplings", "method": {"name": "r²SCAN", "program": "dft", "known_error": "In our tests on 74 crystals, 83 quadrupole couplings of various elements lay typically 10% from the measured ones, and within 25% four times in five, though small ones can be far off."}, "notes": ["The gradients are for atoms at rest. Vzz is the tensor's principal value of largest size. A coupling is the size of eQVzz/h, for the isotope's tabulated quadrupole moment Q (Stone, IAEA, INDC(NDS)-0833, 2021). A site's number counts its element's sites in the structure's order. The gradients are calculated with harder PAW data than usual, which can change the gradients at elements other than Re by about a tenth.", "Spin–orbit coupling is left out, which can move the gradients at and beside Re. In our tests it moved some heavy elements' by next to nothing, and Bi's in Bi₂Se₃ by over half.", "The remaining notes are on the crystal's structure and ground state.", "The gap in r²SCAN is typically 20 to 30% too narrow, by our tests.", "With spin–orbit coupling a gap in r²SCAN is usually too narrow, so it needn't be nearer the real one than the gap without."], "caution": "The crystal's structure or ground state is in some doubt; see the notes after the results.", "structure": {"cell": {"a": 11.295, "b": 8.891, "c": 13.512}, "sites": [["Cs", "2a", 0, 0, 0], ["Cs", "4g", 0.25, 0.4286, 0.25], ["Na", "2d", 0, 0.5, 0], ["Re", "4h", 0, 0.0759, 0.373], ["Re", "8i", 0.1153, 0.1362, 0.5348], ["C", "4h", 0, 0.1851, 0.2348], ["C", "8i", 0.2444, 0.2823, 0.9336], ["N", "4h", 0, 0.2611, 0.1643], ["N", "8i", 0.1607, 0.3569, 0.9228], ["S", "4h", 0, 0.1837, 0.6827], ["S", "4h", 0, 0.3224, 0.4478], ["S", "8i", 0.2127, 0.0686, 0.3818]], "relaxed_in": "r²SCAN", "starting_structure": "a calculated one from the Open Quantum Materials Database"}, "values": {"sites": {"Cs1": {"Vzz_1e21_V_per_m2": -8.2, "asymmetry": 0.26, "isotope": "133Cs", "quadrupole_coupling_size_MHz": 0.68, "highest_NQR_line_MHz": 0.145}, "Cs2": {"Vzz_1e21_V_per_m2": 6.66, "asymmetry": 0.59, "isotope": "133Cs", "quadrupole_coupling_size_MHz": 0.552, "highest_NQR_line_MHz": 0.114}, "Na": {"Vzz_1e21_V_per_m2": 1.93, "asymmetry": 0.16, "isotope": "23Na", "quadrupole_coupling_size_MHz": 4.85, "highest_NQR_line_MHz": 2.44}, "Re1": {"Vzz_1e21_V_per_m2": -28.6, "asymmetry": 0.07, "Vzz_axis": "towards a neighbouring C", "isotope": "187Re", "quadrupole_coupling_size_MHz": 1344, "highest_NQR_line_MHz": 403}, "Re2": {"Vzz_1e21_V_per_m2": -30.7, "asymmetry": 0.07, "Vzz_axis": "towards a neighbouring C", "isotope": "187Re", "quadrupole_coupling_size_MHz": 1441, "highest_NQR_line_MHz": 432}, "C1": {"Vzz_1e21_V_per_m2": -6.95, "asymmetry": 0.01}, "C2": {"Vzz_1e21_V_per_m2": -6.94, "asymmetry": 0.04}, "N1": {"Vzz_1e21_V_per_m2": -8.05, "asymmetry": 0.02, "isotope": "14N", "quadrupole_coupling_size_MHz": 3.98, "highest_NQR_line_MHz": 3.0}, "N2": {"Vzz_1e21_V_per_m2": -7.98, "asymmetry": 0.04, "isotope": "14N", "quadrupole_coupling_size_MHz": 3.94, "highest_NQR_line_MHz": 3.0}, "S1": {"Vzz_1e21_V_per_m2": -1.18, "asymmetry": 0.05, "isotope": "33S", "quadrupole_coupling_size_MHz": 1.98, "highest_NQR_line_MHz": 0.99}, "S2": {"Vzz_1e21_V_per_m2": -1.17, "asymmetry": 0.59, "isotope": "33S", "quadrupole_coupling_size_MHz": 1.96, "highest_NQR_line_MHz": 1.03}, "S3": {"Vzz_1e21_V_per_m2": -1.18, "asymmetry": 0.23, "isotope": "33S", "quadrupole_coupling_size_MHz": 1.98, "highest_NQR_line_MHz": 0.998}}}, "ground_state": {"method": "r²SCAN", "program": "dft", "energy_above_hull_meV_per_atom": 22, "magnetic_order": "none"}, "notes_on_the_results": {"notes": ["By Löwdin's projections, Re1's d orbitals hold 5.81 electrons, and dxy + dx²−y² − (dxz + dyz)/2 − dz² is −0.02, with z along the axis of Vzz; Re2's d orbitals hold 5.81 electrons, and dxy + dx²−y² − (dxz + dyz)/2 − dz² is −0.02, with z along the axis of Vzz. These counts move charge from anions to cations, so they compare only between sites with like neighbours, and to about 0.03 electron. A positive imbalance makes Vzz more positive, but uneven p orbitals, which aren't counted, often outweigh it.", "The remaining notes are on the crystal's structure and ground state.", "The ground state's band edges weren't searched for again with spin–orbit coupling, so its gap with that may be too wide."]}, "run_times": {"this_property": ["r²SCAN single point with electric field gradients (60 atoms, 36 k-points, 800 eV cutoff): 4.7 min on 16 vCPUs (AMD EPYC).", "r²SCAN single point (60 atoms, 36 k-points): 82 s on 16 vCPUs (AMD EPYC).", "Together these used 96 vCPU-minutes."]}}